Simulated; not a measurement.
{"formula": "K2PdBrCl3", "space_group": "Amm2", "property": "electric field gradients and quadrupole couplings", "method": {"name": "r²SCAN+rVV10", "program": "dft", "known_error": "In our tests on 74 crystals, 83 quadrupole couplings of various elements lay typically 10% from the measured ones, and within 25% four times in five, though small ones can be far off."}, "notes": ["The gradients are for atoms at rest. Vzz is the tensor's principal value of largest size. A coupling is the size of eQVzz/h, for the isotope's tabulated quadrupole moment Q (Stone, IAEA, INDC(NDS)-0833, 2021). A site's number counts its element's sites in the structure's order.", "The remaining notes are on the crystal's structure and ground state.", "In our tests on compounds of Rh, Ir, Pd, Pt or Au with oxygen or a halogen, the gap in r²SCAN+rVV10 was typically 30 to 50% narrower than HSE06's, which may itself be too wide."], "structure": {"cell": {"a": 4.062, "b": 10.299, "c": 9.721}, "sites": [["K", "4d", 0, 0.2394, 0], ["Pd", "2b", 0.5, 0, 0.2517], ["Br", "2b", 0.5, 0, 0.5024], ["Cl", "2b", 0.5, 0, 0.0113], ["Cl", "4e", 0.5, 0.2249, 0.2514]], "relaxed_in": "r²SCAN+rVV10", "starting_structure": "a calculated one from the Materials Project"}, "values": {"sites": {"K": {"Vzz_1e21_V_per_m2": 0.42, "asymmetry": 0.59, "isotope": "39K", "quadrupole_coupling_size_MHz": 0.614, "highest_NQR_line_MHz": 0.324}, "Pd": {"Vzz_1e21_V_per_m2": null}, "Br": {"Vzz_1e21_V_per_m2": 39.8, "asymmetry": 0.06, "isotope": "79Br", "quadrupole_coupling_size_MHz": 297, "highest_NQR_line_MHz": 149}, "Cl1": {"Vzz_1e21_V_per_m2": 16.5, "asymmetry": 0.11, "Vzz_axis": "along c (towards a neighbouring Pd)", "isotope": "35Cl", "quadrupole_coupling_size_MHz": 32.6, "highest_NQR_line_MHz": 16.3}, "Cl2": {"Vzz_1e21_V_per_m2": 17.2, "asymmetry": 0.12, "Vzz_axis": "along b (towards a neighbouring Pd)", "isotope": "35Cl", "quadrupole_coupling_size_MHz": 34.0, "highest_NQR_line_MHz": 17.0}}}, "ground_state": {"method": "r²SCAN+rVV10", "program": "dft", "energy_above_hull_meV_per_atom": 1, "magnetic_order": "none"}, "notes_on_the_results": {"notes": ["In 10²¹ V/m², Vzz comes out as −18.3 (asymmetry 0.00) at Pd. That isn't given as a value, since it's what is left of large parts that cancel, on which our codes have disagreed.", "By Löwdin's projections, Cl1's p orbital along the axis of Vzz holds 1.67 electrons, and the two across it 1.95 each on average; Cl2's p orbital along the axis of Vzz holds 1.65 electrons, and the two across it 1.95 each on average. These counts move charge from anions to cations, so they compare only between sites with like neighbours, and to about 0.03 electron. In our tests such counts followed large changes of a gradient, but not always those of about 10%."]}, "run_times": {"this_property": ["r²SCAN+rVV10 single point with electric field gradients (7 atoms, 192 k-points): 20 s on 4 vCPUs (Intel Xeon).", "r²SCAN+rVV10 single point (7 atoms, 192 k-points): 30 s on 4 vCPUs (Intel Xeon).", "Together these used 3.3 vCPU-minutes."]}}